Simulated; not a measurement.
{"formula": "Cd2Fe(PO4)2", "space_group": "P-1", "property": "electric field gradients and quadrupole couplings", "method": {"name": "r²SCAN+U (U = 2.5 eV on Fe)", "program": "dft", "known_error": "In our tests on 74 crystals, none a known magnet or with a U, 83 quadrupole couplings lay typically 10% from the measured ones, but small ones can be far off, and in four salts with nearly degenerate d orbitals Fe's Mössbauer splittings were mostly 1.6 to 3 times too large."}, "notes": ["The gradients are for atoms at rest. Vzz is the tensor's principal value of largest size. A coupling is the size of eQVzz/h, for the isotope's tabulated quadrupole moment Q (Stone, IAEA, INDC(NDS)-0833, 2021). A site's number counts its element's sites in the structure's order.", "The gradients are those of the magnetic state, whose order, uneven filling of the orbitals or slight distortion can give a site a gradient or an asymmetry that the structure's symmetry forbids. Where it makes a site's atoms differ, the largest is given. An NQR line leaves out the hyperfine field of that order, which would split it.", "The remaining notes are on the crystal's structure and ground state.", "In our tests on oxides, the gap in r²SCAN with a U missed measured ones by 0.5 eV on average, and was about as often too wide as too narrow.", "r²SCAN+U can choose the wrong magnetic order, or give one to a crystal that really has none."], "caution": "Some of these results are doubtful; see the notes after them.", "structure": {"cell": {"a": 4.952, "b": 5.623, "c": 6.769, "alpha": 74.66, "beta": 86.59, "gamma": 68.94}, "sites": [["Cd", "2i", 0.2937, 0.2774, 0.3085], ["Fe", "1a", 0, 0, 0], ["P", "2i", 0.3676, 0.3302, 0.7834], ["O", "2i", 0.1878, 0.6147, 0.6752], ["O", "2i", 0.2328, 0.2298, 0.9867], ["O", "2i", 0.3263, 0.6787, 0.1645], ["O", "2i", 0.3901, 0.1427, 0.6475]], "relaxed_in": "r²SCAN+U (U = 2.5 eV on Fe)", "starting_structure": "a calculated one from the Open Quantum Materials Database"}, "values": {"sites": {"Cd": {"Vzz_1e21_V_per_m2": 5.74, "asymmetry": 0.95}, "Fe": {"Vzz_1e21_V_per_m2": -3.06, "asymmetry": 0.89}, "P": {"Vzz_1e21_V_per_m2": -1.76, "asymmetry": 0.42}, "O1": {"Vzz_1e21_V_per_m2": 7.84, "asymmetry": 0.65, "Vzz_axis": "towards a neighbouring P", "isotope": "17O", "quadrupole_coupling_size_MHz": 4.85, "highest_NQR_line_MHz": 1.36}, "O2": {"Vzz_1e21_V_per_m2": 9.14, "asymmetry": 0.71, "Vzz_axis": "towards a neighbouring P", "isotope": "17O", "quadrupole_coupling_size_MHz": 5.66, "highest_NQR_line_MHz": 1.57}, "O3": {"Vzz_1e21_V_per_m2": 8.16, "asymmetry": 0.8, "Vzz_axis": "towards a neighbouring P", "isotope": "17O", "quadrupole_coupling_size_MHz": 5.05, "highest_NQR_line_MHz": 1.38}, "O4": {"Vzz_1e21_V_per_m2": 8.67, "asymmetry": 0.6, "Vzz_axis": "towards a neighbouring P", "isotope": "17O", "quadrupole_coupling_size_MHz": 5.36, "highest_NQR_line_MHz": 1.52}}}, "ground_state": {"method": "r²SCAN+U", "program": "dft", "energy_above_hull_meV_per_atom": 17, "magnetic_order": "antiferromagnetic"}, "notes_on_the_results": {"notes": ["By Löwdin's projections, O2's p orbital along the axis of Vzz holds 1.59 electrons, and the two across it 1.81 each on average; O3's p orbital along the axis of Vzz holds 1.59 electrons, and the two across it 1.81 each on average; O4's p orbital along the axis of Vzz holds 1.59 electrons, and the two across it 1.81 each on average. These counts move charge from anions to cations, so they compare only between sites with like neighbours, and to about 0.03 electron. In our tests such counts followed large changes of a gradient, but not always those of about 10%.", "Where the asymmetry is near 1, Vzz's sign and axis say little.", "The remaining notes are on the crystal's structure and ground state.", "The electrons with a U may settle in several states, and this is the lowest that a search found in this cell."]}, "run_times": {"this_property": ["r²SCAN+U single point with electric field gradients (26 atoms, 120 k-points, spin-polarised): 66 s on 16 vCPUs (Intel Xeon).", "r²SCAN+U single point (26 atoms, 120 k-points, spin-polarised): 69 s on 16 vCPUs (Intel Xeon).", "Together these used 36 vCPU-minutes."]}}